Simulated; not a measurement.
{"formula": "Fe5Sn", "space_group": "P-3m1", "property": "Bader charges", "method": {"name": "r²SCAN, with Bader's analysis of the density", "program": "our DFT code", "known_error": "In our tests on over 100 crystals, our DFT code's and VASP's mean charges of an element differed by 0.01 e in the median, and by about 0.3 e at most, in perchlorates, where our DFT code's match a calculation with all the electrons."}, "notes": ["Sites are numbered by element in the order of the structure's list, and are given only where an element's atoms differ by 0.05 e or more.", "A Bader charge is not an oxidation state: in a salt it's usually smaller, and in an alloy it also counts how the atoms share the space.", "Our own script averages the atoms' charges, and gives any maximum of the density on a bond between two like atoms of a non-metal or metalloid to those atoms.", "Electrons between the atoms, as in an electride, count as an atom's unless the density has a maximum there.", "The values leave out spin–orbit coupling.", "The remaining notes are on the crystal's structure and ground state.", "r²SCAN puts the magnetic metals Cr, Fe and Co too low in energy beside many of their compounds, so one that has been made can seem unstable, most of all where that element is among its competing phases. r²SCAN puts grey tin, the reference for Sn, about 0.1 eV per atom too far below white tin, the metal (against the real difference in Mehl et al., arXiv:2010.07168). So a metal's formation energy can be about 0.1 eV too high for each Sn atom, as our fit to measured intermetallics also finds, with a wide scatter. That changes its energy above the hull only where elemental Sn is a competing phase.", "r²SCAN can give a metal moments that are too large, or that the real one lacks, and can choose the wrong order."], "values": {"mean_charges_e": {"Fe": 0.02, "Sn": -0.09}, "charges_of_unlike_sites_e": {"Fe1": 0.09, "Fe2": 0.05, "Fe3": -0.05}, "mean_basin_volumes_Å3": {"Fe": 12.2, "Sn": 17.6}}, "structure": {"cell": {"a": 4.176, "c": 5.222}, "sites": [["Fe", "1a", 0, 0, 0], ["Fe", "2d", "1/3", "2/3", 0.1717], ["Fe", "2d", "1/3", "2/3", 0.7068], ["Sn", "1b", 0, 0, 0.5]], "relaxed_in": "r²SCAN", "starting_structure": "a calculated one from the Alexandria database"}, "ground_state": {"method": "r²SCAN", "program": "our DFT code", "energy_above_hull_meV_per_atom": 49, "magnetic_order": "ferromagnetic"}, "run_times": {"this_property": ["Our DFT code, r²SCAN single point with Bader charges (6 atoms, 1,152 k-points, spin-polarised): 69 s on 4 vCPUs (AMD EPYC)."]}}